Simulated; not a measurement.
{"formula": "Ba6N3Te", "space_group": "P2_1/m", "property": "orbital make-up of the electronic states", "method": {"name": "r²SCAN+rVV10, with Löwdin's projections of the states", "program": "our DFT code", "known_error": "In our tests on 61 crystals, our DFT code and VASP agreed within 0.05 eV on a centre and 1 point on a share nine times in ten, but another choice of orbitals often changes a share by 10 to 60% of itself, and typically moves a centre by 0.1 eV, or by 0.3 for an early metal's d and 0.7 for a metal's p."}, "notes": ["Our DFT code projects the states on free atoms' orbitals, made orthogonal by Löwdin's method, and our own script averages over energy, so counts and shares are approximate.", "A shell's centre is the mean energy of the middle 80% of its filled states, over all its element's atoms, and its marks are the means around their 10% and 90% points. Its count includes its share of the bonds, so a formally empty shell has one too.", "What a shell has below the lowest energy that is counted, as in the 2s bands of N, O and F, is left out, so its count can be short.", "Energies are from the Fermi level, and states are counted down to −12 eV, or −17 for Ba 5p and Te 5s. A shell may have gaps between its marks, so its centre is a mean and needn't be a level. Weight in a distant band can pull a mark far out, and the centre too.", "Densities of states are of both spins, and are converged to about 5%, except beside narrow peaks and in dips. Those at the Fermi level are averaged over about 0.1 eV, so beside a steep edge they take in its tail.", "The rest of the states lies in shells that aren't named, such as most elements' outer s, or in no orbital, as between the atoms. Most metals' empty p shells aren't projected on, so their neighbours' counts and shares take in part of that weight.", "The empty d shell of Ba is projected on for the shares, and not for the counts.", "The d shell of Ba is wide enough to take in part of the neighbours' states, so its weight at the Fermi level can be too high.", "These states are calculated without spin–orbit coupling, which would split Ba 5p and Te 5p."], "caution": "The crystal's structure or ground state is in some doubt; see the notes after the results.", "structure": {"cell": {"a": 12.087, "b": 4.195, "c": 13.53, "beta": 106.11}, "sites": [["Ba", "2e", 0.0406, 0.25, 0.2902], ["Ba", "2e", 0.1307, 0.25, 0.5754], ["Ba", "2e", 0.4513, 0.25, 0.2353], ["Ba", "2e", 0.6232, 0.25, 0.0768], ["Ba", "2e", 0.7026, 0.25, 0.5977], ["Ba", "2e", 0.8079, 0.25, 0.892], ["N", "2e", 0.2399, 0.25, 0.2601], ["N", "2e", 0.5623, 0.25, 0.8875], ["N", "2e", 0.9031, 0.25, 0.5569], ["Te", "2e", 0.1343, 0.25, 0.8882]], "relaxed_in": "r²SCAN+rVV10", "starting_structure": "a calculated one from the Alexandria database"}, "values": {"filled_shells": {"Ba 5p": {"electrons_per_atom": 5.9, "centre_eV": -13.66, "lower_mark_eV": -14.8, "upper_mark_eV": -12.4}, "N 2p": {"electrons_per_atom": 4.7, "centre_eV": -1.65, "lower_mark_eV": -2.1, "upper_mark_eV": -1.2}, "Te 5s": {"electrons_per_atom": 1.9, "centre_eV": -11.01, "lower_mark_eV": -12.5, "upper_mark_eV": -10.9}, "Te 5p": {"electrons_per_atom": 5.3, "centre_eV": -2.84, "lower_mark_eV": -3.4, "upper_mark_eV": -1.7}}, "states_at_the_fermi_level_per_eV_per_atom": 0.1, "mean_states_per_eV_per_atom_in_ranges_from_the_fermi_level": {"−1.5 to 0 eV": 0.44, "−0.3 to 0 eV": 0.1, "0 to 0.3 eV": 0.12, "0 to 1.5 eV": 0.46}, "shares_at_the_fermi_level_percent": {"Ba 5d": 51, "N 2p": 14, "Te 5p": 1, "the rest": 34}, "states_at_the_fermi_level_per_eV_per_atom_of_its_element": {"Ba 5d": 0.085, "N 2p": 0.048, "Te 5s": 0.001, "Te 5p": 0.006}}, "ground_state": {"method": "r²SCAN+rVV10", "program": "our DFT code", "energy_above_hull_meV_per_atom": 60, "magnetic_order": "ferromagnetic", "kind_of_order_is_decided_in_this_method": false}, "notes_on_the_results": {"notes": ["Within 1.5 eV of the Fermi level the density of states, per eV and atom and averaged over about 0.1 eV, is highest (2.36) at the lower end of that range. Within 1.5 eV of the Fermi level it is lowest (0.082) at −0.85 eV.", "The remaining notes are on the crystal's structure and ground state.", "The magnetic order is undecided, since no order with opposed spins was tried. DFT often gives a metal weak moments that the real one lacks, so this one's may not be real."]}, "run_times": {"this_property": ["Our DFT code, r²SCAN+rVV10 single point with density of states, 2 runs (20 atoms, 81 k-points, 480-point k-mesh for the density of states, spin-polarised): 5.2 to 7.7 min each on 16 vCPUs (Intel Xeon).", "Of these, the runs added for the analysis of the shells (methods run: r²SCAN+rVV10) used 83 vCPU-minutes.", "Of these, the runs added for the analysis of the Fermi level (methods run: r²SCAN+rVV10) used 2.0 vCPU-hours.", "A calculation may also rest on runs that weren't added for it."]}}